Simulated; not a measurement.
{"formula": "CaRh3ZnSi", "space_group": "P-6m2", "property": "orbital make-up of the electronic states", "method": {"name": "r²SCAN, with Löwdin's projections of the states", "program": "our DFT code", "known_error": "In our tests on 61 crystals, our DFT code and VASP agreed within 0.05 eV on a centre and 1 point on a share nine times in ten, but another choice of orbitals often changes a share by 10 to 60% of itself, and typically moves a centre by 0.1 eV, or by 0.3 for an early metal's d and 0.7 for a metal's p."}, "notes": ["Our DFT code projects the states on free atoms' orbitals, made orthogonal by Löwdin's method, and our own script averages over energy, so counts and shares are approximate.", "A shell's centre is the mean energy of the middle 80% of its filled states, over all its element's atoms, and its marks are the means around their 10% and 90% points. Its count includes its share of the bonds, so a formally empty shell has one too.", "In our tests against measurement (in arXiv:1505.05245 and arXiv:2007.11150), r²SCAN put the d states of Zn and Cd 1.6 to 3.2 eV too high.", "Energies are from the Fermi level, and states are counted down to −12 eV, or −17 for Zn 3d and Si 3p. A shell may have gaps between its marks, so its centre is a mean and needn't be a level. Weight in a distant band can pull a mark far out, and the centre too.", "Densities of states are of both spins, and are converged to about 5%, except beside narrow peaks and in dips. Those at the Fermi level are averaged over about 0.1 eV, so beside a steep edge they take in its tail.", "The rest of the states lies in shells that aren't named, such as most elements' outer s, or in no orbital, as between the atoms. Most metals' empty p shells aren't projected on, so their neighbours' counts and shares take in part of that weight.", "The empty d shell of Ca is projected on for the shares, and not for the counts.", "The d shell of Ca is wide enough to take in part of the neighbours' states, so its weight at the Fermi level can be too high."], "values": {"filled_shells": {"Rh 4d": {"electrons_per_atom": 8.6, "centre_eV": -2.27, "lower_mark_eV": -4.8, "upper_mark_eV": -0.8}, "Zn 3d": {"electrons_per_atom": 9.9, "centre_eV": -7.09, "lower_mark_eV": -7.3, "upper_mark_eV": -6.3}, "Si 3p": {"electrons_per_atom": 2.7, "centre_eV": -3.95, "lower_mark_eV": -6.0, "upper_mark_eV": -1.3}}, "states_at_the_fermi_level_per_eV_per_atom": 0.44, "mean_states_per_eV_per_atom_in_ranges_from_the_fermi_level": {"−1.5 to 0 eV": 1.13, "−0.3 to 0 eV": 0.5, "0 to 0.3 eV": 0.42, "0 to 1.5 eV": 0.32}, "shares_at_the_fermi_level_percent": {"Rh 4d": 56, "Si 3p": 11, "Ca 3d": 7, "Zn 3d": 1, "the rest": 26}, "states_at_the_fermi_level_per_eV_per_atom_of_its_element": {"Ca 3d": 0.17, "Rh 4d": 0.49, "Zn 3d": 0.017, "Si 3p": 0.29}}, "structure": {"cell": {"a": 5.644, "c": 3.599}, "sites": [["Ca", "1a", 0, 0, 0], ["Rh", "3k", 0.5048, 0.4952, 0.5], ["Zn", "1c", "1/3", "2/3", 0], ["Si", "1e", "2/3", "1/3", 0]], "relaxed_in": "r²SCAN", "starting_structure": "a calculated one from the Open Quantum Materials Database"}, "ground_state": {"method": "r²SCAN", "program": "our DFT code", "energy_above_hull_meV_per_atom": 51, "magnetic_order": "none"}, "notes_on_the_results": {"notes": ["Within 1.5 eV of the Fermi level the density of states, per eV and atom and averaged over about 0.1 eV, is highest (1.76) at −1.15 eV. It stays above half of that from −1.78 to −0.58 eV, which reaches beyond those 1.5 eV. Within 1.5 eV of the Fermi level it is lowest (0.21) at +1.35 eV."]}, "run_times": {"this_property": ["Our DFT code, r²SCAN single point with density of states, 2 runs (6 atoms, 490 k-points, 3,528-point k-mesh for the density of states): 63 to 74 s each on 4 vCPUs (Intel Xeon).", "Of these, the runs added for the analysis of the shells (methods run: r²SCAN) used 4.2 vCPU-minutes.", "Of these, the runs added for the analysis of the Fermi level (methods run: r²SCAN) used 4.9 vCPU-minutes.", "A calculation may also rest on runs that weren't added for it."]}}